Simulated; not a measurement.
{"formula": "MgMnSiO5", "space_group": "P-1", "property": "lattice thermal conductivity", "of": {"temperature_K": 600}, "method": {"name": "the phonons' Boltzmann equation with three-phonon, four-phonon and isotope scattering but none by spins, and wave-like tunnelling between branches, on forces from r²SCAN+U", "program": "The DFT code, phono3py 4.13 and FourPhonon 1.3, with our own scripts for the force constants", "known_error": "In our tests near 300 K, some in PBEsol, crystals that were too anharmonic for this method or had imaginary modes came out at 0.3 to 4 times the measured value."}, "notes": ["The crystal is taken as perfectly ordered, and any mixing of its elements on one kind of site, as in a solid solution, would usually lower the conductivity, and greatly if their masses differ widely.", "The forces are those of the antiferromagnetic state that was calculated, at 0 K. Heat that the spins carry is left out, and so is their scattering of phonons. That scattering would lower the lattice's part, above all where the spins are disordered. In our test at 300 K, MnF₂, MnO and MnTe, and NiO and Fe₂O₃ with a U, came out at 0.7 to 1.4 times their measured conductivities, but Cr₂O₃ at 3.4 times.", "An element's sites are numbered in the order in which the structure lists them.", "Wavevectors q are in the reciprocal axes of the conventional cell.", "The remaining notes are on the crystal's structure and ground state.", "In our tests on oxides, the gap in r²SCAN with a U missed measured ones by 0.5 eV on average, and was about as often too wide as too narrow.", "r²SCAN+U can choose the wrong magnetic order, or give one to a crystal that really has none."], "caution": "Some of these results are doubtful; see the notes after them.", "values": {"conductivity_W_per_m_K": null}, "structure": {"cell": {"a": 5.048, "b": 5.312, "c": 6.763, "alpha": 105.61, "beta": 101.21, "gamma": 108.28}, "sites": [["Mg", "2i", 0.3508, 0.7117, 0.2702], ["Mn", "1a", 0, 0, 0], ["Mn", "1b", 0, 0, 0.5], ["Si", "2i", 0.3086, 0.6789, 0.757], ["O", "2i", 0.025, 0.6493, 0.8448], ["O", "2i", 0.1036, 0.9348, 0.2507], ["O", "2i", 0.2979, 0.3715, 0.6154], ["O", "2i", 0.3019, 0.8677, 0.5982], ["O", "2i", 0.4007, 0.2081, 0.0375]], "relaxed_in": "r²SCAN+U (U = 1.7 eV on Mn)", "starting_structure": "a calculated one from the Alexandria database"}, "ground_state": {"method": "r²SCAN+U", "program": "dft", "energy_above_hull_meV_per_atom": 62, "magnetic_order": "antiferromagnetic"}, "notes_on_the_results": {"notes": ["The conductivity isn't settled, since at 600 K the calculated widths of its phonons are on average 9.9% of their frequencies, and we trust this perturbation theory only up to 8%. Without four-phonon scattering, whose calculated rates are unsure once they are so high, the mean width would be 6.0%. The fitted force constants give no imaginary phonon.", "The solution itself came to 2.43 W/(m K), as a mean over directions. That and the figures below may be far off, and count as no values. In our tests, crystals that were too anharmonic mostly came out at 0.4 to 0.9 times their measured conductivities, but CuI at 4 times. The force constants were fitted to the forces in 70 randomly displaced supercells, with Born charges found by perturbation theory with PBEsol+U, on the crystal as relaxed in that, with a U of 3.9 eV on Mn.", "By direction, the solution came to 2.60 W/(m K) along a, 2.39 along b and 2.25 along c, and its principal values are 1.87, 2.61 and 2.81. The lowest lies 44° from c.", "The heat capacity is 3.71 MJ/(m³ K). In displacements as large as classical thermal motion's, the cubic forces are 19% of the harmonic ones. The strongest bonds set that figure, which says little of a loosely held atom. Over all the modes, most of which carry little heat, the phonons' widths are on average 9.9% of their frequencies, and would be 6.0% without four-phonon scattering. Four-phonon collisions make 24% of the scattering of those that carry the heat.", "Half of the heat is carried by phonons below 278 cm⁻¹, and nine tenths below 677, in a spectrum that reaches 1011. Half is carried by free paths of over 1.00 nm, in modes that hold 7.0% of the heat capacity. Half is carried by phonons that are faster than 2.7 km/s, and half by those that live longer than 0.35 ps. These medians follow whichever modes still carry the heat, so more scattering can raise them.", "By frequency, in steps of 100 cm⁻¹ from zero, the shares of the heat are 19, 19, 16, 15, 9, 6, 8 and 4%, with 3% above 800. By branch, counted from the lowest at each wavevector, the first 6 carry 9, 9, 5, 4, 5 and 4%, and the other 42 together 63%.", "These are the 8 modes with the largest shares of the heat on this mesh of 441 wavevectors, each with its number of equivalent wavevectors, its frequency, speed and lifetime, and their joint share: branch 2 at q = (0, 0, 1/7), ×2, 40 cm⁻¹, 5.5 km/s, 6.9 ps, 3.1%; branch 1 at q = (0, 0, 1/7), ×2, 35 cm⁻¹, 4.8 km/s, 7.6 ps, 2.7%; branch 3 at q = (0, 0, 1/7), ×2, 63 cm⁻¹, 7.7 km/s, 1.2 ps, 1.1%; branch 1 at q = (0, 1/7, 0), ×2, 39 cm⁻¹, 4.0 km/s, 3.5 ps, 1.0%; branch 1 at q = (0, 0, 2/7), ×2, 68 cm⁻¹, 4.6 km/s, 3.4 ps, 0.8%; branch 2 at q = (1/9, 0, −2/7), ×2, 70 cm⁻¹, 5.0 km/s, 2.5 ps, 0.8%; branch 2 at q = (1/9, 0, 0), ×2, 42 cm⁻¹, 5.0 km/s, 1.5 ps, 0.6%; branch 2 at q = (1/9, 0, −1/7), ×2, 52 cm⁻¹, 6.4 km/s, 0.93 ps, 0.6%. The modes nearest Γ also stand for the longer waves that the mesh misses, so their shares, and those of the lowest frequencies, depend on the mesh. The four-phonon rates are sampled at random, so the lifetime and share of a mode that is scattered mostly that way can be far off.", "It would be 29% higher without four-phonon scattering, the same with one isotope of each element, and the same by relaxation times, which treat every collision as resisting the flow. Tunnelling between modes gives 49% of it, or 1.2 W/(m K), which is left out of the shares of the heat above. Our own correction for the longest sound waves, which phono3py's mesh samples poorly, gives 3% of the conductivity. In grains of 100 nm, whose walls scatter every phonon, it is 2.38 W/(m K), or 98% as much. That includes 1.2 W/(m K) of tunnelling, which was calculated again with the walls' scattering added to the modes' widths. Of the heat in those grains, tunnelling aside, half is carried below 284 cm⁻¹ and nine tenths below 678, and the lowest three branches carry 21%. With tunnelling, the conductivity within such a grain is 2.57 W/(m K) along a, 2.37 along b and 2.19 along c. Tunnelling isn't calculated again for the mean values without four-phonon scattering and with one isotope of each element, but is held at 1.2 W/(m K).", "By the fitted force constants, the lowest optical mode at Γ is 78 cm⁻¹, moving the atoms mostly along c, with 76% of its kinetic energy on Mg and 15% on O (12% on O5); and the lowest mode of the waves that double the cell, at q = (0, 1/2, 1/2), is 78 cm⁻¹, with 83% of its kinetic energy on Mg and 11% on O. A mode can be low because its atoms are heavy, so these shares needn't show which atom is held most loosely.", "At 600 K its phonons are strongly damped. Heat then also shifts their frequencies, which is left out, and can change the value by a third or more.", "A separate calculation of its harmonic spectrum, by frozen waves, found no imaginary mode at its own wavevectors."]}, "run_times": {"this_property": ["Drawing of randomly displaced supercells: 5 s on 4 vCPUs (Intel Xeon).", "r²SCAN+U single point, 74 runs (spin-polarised): from 13 s (128 atoms, 2 k-points) to 88 s (160 atoms, 6 k-points) on 16 vCPUs, summing to 42 min.", "PBEsol+U single point, 2 runs (32 atoms, spin-polarised): 7 s (40 k-points) and 21 s (120 k-points) on 16 vCPUs (AMD EPYC).", "PBEsol+U relaxation (32 atoms, 40 k-points, spin-polarised, 6 steps): 22 s on 16 vCPUs (AMD EPYC).", "PBEsol+U single point with band energies, 3 runs (32 atoms, 120 k-points, spin-polarised): from 27 s (bands at 71 k-points) to 47 s (bands at 125 k-points) on 16 vCPUs, summing to 1.7 min.", "PBEsol+U DFPT permittivity and Born charges with their ground state (32 atoms, 48 k-points, further k-points of its own for the field's response, spin-polarised): 3.3 min on 16 vCPUs (Intel Xeon).", "phono3py and FourPhonon, phonon Boltzmann transport with three-phonon scattering and randomly sampled four-phonon processes, after a fit of force constants to given forces (16 atoms, 441 three-phonon q-points): 12 min on 16 vCPUs (AMD EPYC).", "Together these used 16 vCPU-hours."]}}